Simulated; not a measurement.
{"formula": "Rb2Tl3InBr6", "space_group": "C2/m", "property": "relaxed structure and formation energy", "method": {"name": "r²SCAN+rVV10", "program": "our DFT code"}, "notes": ["A learned potential took the relaxation's first steps, and DFT finished it. No distortion of lower symmetry was looked for, except any that an order of spins or orbitals brings, so the crystal may be unstable against one.", "The values with spin–orbit coupling rest on a further run, with no atom moved. All the others leave it out. In our tests on six compounds, our DFT code and VASP differed by 0.01 eV per atom on average in the coupling's effect on the formation energy.", "The hull is built from a list of measured and predicted phases of these elements, in the same method. Most of those were relaxed by a learned potential and then loosely by DFT, which in a few left the potential's cell as it was.", "Without spin–orbit coupling, which lowers free atoms of Tl, Pb, Bi and Po, the cohesive energy is too high.", "A label such as Tl1 counts that element's sites, in the structure's order.", "The formation energy is relative to bcc Rb, hcp Tl, fcc In and solid Br₂.", "Our list of phases has no other structure of this formula, so none was compared.", "Without spin–orbit coupling, the gap in r²SCAN+rVV10 of a halide of Tl or Pb is typically about 10% too narrow.", "With spin–orbit coupling a gap in r²SCAN+rVV10 is usually too narrow, so it needn't be nearer the real one than the gap without."], "structure": {"cell": {"a": 20.576, "b": 4.722, "c": 9.442, "beta": 103.38}, "sites": [["Rb", "4i", 0.3349, 0, 0.1698], ["Tl", "2a", 0, 0, 0], ["Tl", "4i", 0.3322, 0, 0.6663], ["In", "2c", 0, 0, 0.5], ["Br", "4i", 0.1644, 0, 0.5763], ["Br", "4i", 0.1653, 0, 0.0861], ["Br", "4i", 0.4971, 0, 0.7469]], "relaxed_in": "r²SCAN+rVV10", "before_relaxation": {"source": "a calculated one from the Alexandria database", "space_group": "C2/m", "cell": {"a": 21.032, "b": 4.828, "c": 9.643, "beta": 103.19}, "sites": [["Rb", "4i", 0.3347, 0, 0.1709], ["Tl", "2a", 0, 0, 0], ["Tl", "4i", 0.3328, 0, 0.6673], ["In", "2c", 0, 0, 0.5], ["Br", "4i", 0.1644, 0, 0.5749], ["Br", "4i", 0.1649, 0, 0.0852], ["Br", "4i", 0.4974, 0, 0.7465]]}}, "values": {"formation_energy_eV_per_atom": -1.228, "energy_above_hull_meV_per_atom": 38, "cohesive_energy_eV_per_atom": 2.92, "band_gap_eV": 2.49, "gap_is_direct": false, "least_direct_gap_eV": 2.52, "density_g_per_cm3": 5.13, "volume_Å3_per_atom": 37.18, "magnetic_order": "none", "formation_energy_with_spin_orbit_eV_per_atom": -1.182, "band_gap_with_spin_orbit_eV": 2.36, "least_direct_gap_with_spin_orbit_eV": 2.38, "dimensions_of_bonding": 3, "is_polar": false, "nearest_neighbours_Å": {"In–Br": 3.29, "Tl–Br": 3.3, "Rb–Br": 3.36}, "neighbours": {"Rb": "6 Br (3 at 3.36, 2 at 3.38 and 1 at 3.40 Å) [RbBr₆ octahedron]", "Tl1 and Tl2": "6 Br at 3.30 to 3.36 Å [TlBr₆ octahedron]", "In": "6 Br (2 at 3.29 and 4 at 3.33 Å) [InBr₆ octahedron]", "Br1": "1 In at 3.29 Å, 3 Tl (2 at 3.30 and 1 at 3.36 Å) and 2 Rb at 3.36 Å", "Br2": "3 Tl at 3.31 Å and 3 Rb (2 at 3.38 and 1 at 3.40 Å)", "Br3": "3 Tl (1 at 3.30 and 2 at 3.35 Å), 2 In at 3.33 Å and 1 Rb at 3.36 Å"}, "lowest_mixture_of_other_formulas": [{"formula": "TlBr", "space_group": "Pm-3m", "share_of_atoms": 0.5, "formation_energy_eV_per_atom": -0.954, "structure_is_from": "the Materials Project"}, {"formula": "Rb3InBr6", "space_group": "Pnma", "share_of_atoms": 0.278, "formation_energy_eV_per_atom": -1.648, "structure_is_by_analogy": true}, {"formula": "RbBr", "space_group": "Pm-3m", "share_of_atoms": 0.167, "formation_energy_eV_per_atom": -1.985, "structure_is_from": "the Materials Project"}, {"formula": "In", "share_of_atoms": 0.056}], "energy_above_that_mixture_meV_per_atom": 38}, "notes_on_the_results": {"notes": ["Through its 6 Br, Tl1 shares edges with 6 Tl and 2 In, and corners with 4 In. Through its 6 Br, Tl2 shares edges with 6 Tl and 2 In, and a corner with 1 In. Through its 6 Br, In shares edges with 6 Tl and 2 In, and corners with 6 Tl. That count leaves out Rb.", "The RbBr in the mixture lies 3 meV per atom below its usual form, which is in space group Fm-3m (COD 9009737).", "No moments survive from a start with parallel spins.", "The band gap is indirect, from a point near k = (0, 0.5, 0) to the zone-boundary point k = (1, 0, 0). The least direct gap lies at the zone-boundary point k = (0.5, 0.5, 0). Here k is in the reciprocal axes of the conventional cell."], "on_the_method": {"known_error": "On compounds with a large volume per atom in our tests, it missed measured formation enthalpies by 0.06 eV per atom and volumes by 1.7% on average. Its competing phases and elements may have used any of our builds. Put on one zero, their energies agreed within 0.13 meV per atom in nine of ten, but about one magnetic run in fifty ended in another state."}}, "run_times": {"relaxation_and_ground_state": ["The learned potential PET-MAD, first guess at the structure, which DFT may not use (12 atoms): 13 s on 4 vCPUs (AMD EPYC).", "Our DFT code, r²SCAN+rVV10 single point, 2 runs (12 atoms): 10 s (15 k-points) and 22 s (25 k-points, spin-polarised) on 4 vCPUs (Intel Xeon).", "Our DFT code, r²SCAN+rVV10 relaxation, 2 runs (12 atoms): 11 s (25 k-points, 7 steps) and 14 s (96 k-points, 2 steps) on 16 vCPUs (Intel Xeon).", "Our DFT code, r²SCAN+rVV10 single point with band energies, 2 runs (12 atoms, 24 k-points): 10 s (bands at 48 k-points) and 12 s (bands at 75 k-points) on 16 vCPUs (Intel Xeon).", "Our DFT code, r²SCAN+rVV10+SOC single point with band energies, 2 runs (12 atoms, 15 k-points): 13 s (with a search for the band edges over many further k-points) and 15 s (bands at 10 k-points) on 16 vCPUs (Intel Xeon).", "Together these used 23 vCPU-minutes."]}}